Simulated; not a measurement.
{"formula": "Zr4InGaN2", "space_group": "P-6m2", "property": "Bader charges", "method": {"name": "r²SCAN, with Bader's analysis of the density", "program": "our DFT code", "known_error": "In our tests on over 100 crystals, our DFT code's and VASP's mean charges of an element differed by 0.01 e in the median, and by about 0.3 e at most, in perchlorates, where our DFT code's match a calculation with all the electrons."}, "notes": ["Sites are numbered by element in the order of the structure's list, and are given only where an element's atoms differ by 0.05 e or more.", "A Bader charge is not an oxidation state: in a salt it's usually smaller, and in an alloy it also counts how the atoms share the space.", "Our own script averages the atoms' charges, and gives any maximum of the density on a bond between two like atoms of a non-metal or metalloid to those atoms.", "Electrons between the atoms, as in an electride, count as an atom's unless the density has a maximum there."], "structure": {"cell": {"a": 3.28, "c": 14.408}, "sites": [["Zr", "2g", 0, 0, 0.3469], ["Zr", "2h", "1/3", "2/3", 0.1722], ["In", "1a", 0, 0, 0], ["Ga", "1d", "1/3", "2/3", 0.5], ["N", "2i", "2/3", "1/3", 0.2593]], "relaxed_in": "r²SCAN", "starting_structure": "a calculated one from the Open Quantum Materials Database"}, "values": {"mean_charges_e": {"Zr": 1.52, "In": -0.96, "Ga": -1.16, "N": -1.97}, "charges_of_unlike_sites_e": {"Zr1": 1.57, "Zr2": 1.47}, "mean_basin_volumes_Å3": {"Zr": 14.5, "In": 27.3, "Ga": 23.7, "N": 12.6}}, "ground_state": {"method": "r²SCAN", "program": "our DFT code", "energy_above_hull_meV_per_atom": 36, "magnetic_order": "none"}, "run_times": {"this_property": ["Our DFT code, r²SCAN single point with Bader charges (8 atoms, 900 k-points): 31 s on 4 vCPUs (AMD EPYC)."]}}